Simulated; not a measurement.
{"series": "Knocking O, kicked with any ligands of its own, off rutile GeO₂, along the normal", "what_changes": "the face and its ending, and with them the slab", "about": "These values are gathered from the members' own records, and the series may have further members that aren't given here. A pair of members is compared in the methods that have both. The methods disagree on it if two put it in opposite orders, each by more than any stated margin, and it's otherwise too close to tell if one is within that margin. Signs are counted likewise. A percentage is null where the mean size is within the margin. Agreement between methods doesn't show that they're right.", "quantities": [{"quantity": "the least kick that takes it off, in eV", "methods_and_checks": ["Molecular dynamics in r²SCAN in VASP, on few k-points, with each threshold found to within 3%. Where surfaces are compared, each has one site, chosen for its few bonds to the host, and beside a foreign atom if any is. It needn't be the easiest site. A group's atoms all get the same velocity, and the threshold for a recoil of just one of them could be quite different. A sample was searched again in other functionals. Three thresholds in r²SCAN were checked against electron-beam damage. A threshold's largest part is the energy to free an atom, which was checked by 24 elements' cohesive energies, without zero-point or spin–orbit terms. In r²SCAN those are a mean of 0.36 eV (6%) off, and the differences between elements 0.51 eV (25%), of which 94% have the right sign. The three thresholds meet the marks that were set beforehand, and those differences miss theirs, of 20%. Neither check has a surface of this sort, so it's unchecked."], "members": [{"member": "bare rutile GeO₂(110): O from atom 138, with 2 bonds to Ge", "r²SCAN": 7.09}, {"member": "fluorinated rutile GeO₂(110), with 5.6 terminal F and 5.6 bridging F per nm²: O from atom 126, with 3 bonds to Ge", "r²SCAN": 11.0}]}, {"quantity": "the frozen removal energy, in eV", "methods_and_checks": ["In VASP, on few k-points. The energy to take the kicked atoms far away with every atom frozen, theirs and the slab's, as single points on the r²SCAN structure. The slab and the free atoms are each neutral, and each the lowest that a few starting spins led to. The other methods start from r²SCAN's electronic states, and only rVV10 has long-range dispersion. Nothing relaxes, so it's more than a desorption energy. It can't be measured."], "members": [{"member": "bare rutile GeO₂(110): O from atom 138, with 2 bonds to Ge", "r²SCAN": 6.5, "r²SCAN+rVV10": 6.58, "PBEsol": 6.6, "RPBE": 5.72, "HSE06": 6.32}, {"member": "fluorinated rutile GeO₂(110), with 5.6 terminal F and 5.6 bridging F per nm²: O from atom 126, with 3 bonds to Ge", "r²SCAN": 7.83, "r²SCAN+rVV10": 7.95, "PBEsol": 7.82, "RPBE": 6.74, "HSE06": 7.64}], "agreement": {"margin": 0.1, "all methods": {"on_each_member's_sign": {"agree": 2, "disagree": 0}, "on_each_pair's_order": {"agree": 1, "disagree": 0}}, "r²SCAN+rVV10 against r²SCAN": {"on_each_member's_sign": {"agree": 2, "disagree": 0}, "on_each_pair's_order": {"agree": 1, "disagree": 0}, "mean_difference": 0.1, "mean_absolute_difference_as_percent_of_the_mean_size": 1.4, "mean_absolute_difference_in_changes_between_members_as_percent_of_their_mean_size": 3.0}, "PBEsol against r²SCAN": {"on_each_member's_sign": {"agree": 2, "disagree": 0}, "on_each_pair's_order": {"agree": 1, "disagree": 0}, "mean_difference": 0.045, "mean_absolute_difference_as_percent_of_the_mean_size": 0.8, "mean_absolute_difference_in_changes_between_members_as_percent_of_their_mean_size": 8.3}, "RPBE against r²SCAN": {"on_each_member's_sign": {"agree": 2, "disagree": 0}, "on_each_pair's_order": {"agree": 1, "disagree": 0}, "mean_difference": -0.935, "mean_absolute_difference_as_percent_of_the_mean_size": 13.0, "mean_absolute_difference_in_changes_between_members_as_percent_of_their_mean_size": 23.3}, "HSE06 against r²SCAN": {"on_each_member's_sign": {"agree": 2, "disagree": 0}, "on_each_pair's_order": {"agree": 1, "disagree": 0}, "mean_difference": -0.185, "mean_absolute_difference_as_percent_of_the_mean_size": 2.6, "mean_absolute_difference_in_changes_between_members_as_percent_of_their_mean_size": 0.8}}}]}